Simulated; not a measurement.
{"formula": "CaCu2Si2", "space_group": "I4/mmm", "property": "surface energy and work function", "of": {"face": "(0 0 1)", "termination": "half a plane of Ca, with Si at 1.19 Å beneath it as cut"}, "method": {"name": "r²SCAN on a slab", "program": "dft", "known_error": "In our r²SCAN tests, work functions were 0.2 eV too low on average and up to 0.7 (37 faces of 16 crystals), and five elements' mean surface energies within 21% of measurement; compounds' are untested."}, "notes": ["The surface stress is rough: in our test on one face of a metal, it went from 0.8 to 1.9 N/m with the mesh and the thickness.", "The cut leaves half of one plane on each side, and a face that ends in a whole plane can have very different values.", "The cut breaks 24.6 Ca–Cu (3.18 Å), 24.6 Ca–Si (3.09 Å) and 6.1 Si–Si (2.37 Å) bonds per nm², for the two new faces together.", "The slab is bare and stoichiometric. A learned potential (PET-OMat) chose its cut and starting positions, from which r²SCAN relaxed it. A reconstruction may have been missed, and no other thickness was tried."], "values": {"surface_energy_J_per_m2": 1.62, "work_function_eV": 2.8, "tensile_surface_stress_averaged_over_directions_N_per_m": 0.2, "outer_atoms_move_out_from_slab_middle_A": {"Ca": -0.27}}, "structure": {"cell": {"a": 4.035, "c": 9.855}, "sites": [["Ca", "2a", 0, 0, 0], ["Cu", "4d", 0, 0.5, 0.25], ["Si", "4e", 0, 0, 0.3798]], "relaxed_in": "r²SCAN", "starting_structure": "a measured one from the Crystallography Open Database", "slab": {"atoms": 30, "thickness_A": 14.8, "surface_cell": {"a": 4.04, "b": 8.07, "gamma": 90.0}}}, "ground_state": {"method": "r²SCAN", "program": "dft", "energy_above_hull_meV_per_atom": 0, "magnetic_order": "none"}, "notes_on_the_results": {"notes": ["Another cut of this face gives 1.58 J/m², as the mean of its two sides."]}, "run_times": {"this_property": ["The learned potential PET-OMat, first guess at the structure, which DFT may not use (5 atoms): 9 s on 4 vCPUs (AMD EPYC).", "The learned potential PET-OMat, screening and relaxations of candidate slabs, 4 runs (at most 112 atoms): from 21 s (1 face) to 2.5 min (13 faces) on 16 vCPUs, summing to 4.1 min.", "r²SCAN relaxation in a fixed cell, 5 runs (cell with vacuum): from 18 s (15 atoms, 81 k-points, 4 steps) to 72 s (40 atoms, 35 k-points, 5 steps) on 16 vCPUs (AMD EPYC), summing to 3.6 min.", "r²SCAN single point, 6 runs: from 19 s (10 atoms, 1,372 k-points) to 71 s (40 atoms, 70 k-points, cell with vacuum) on 16 vCPUs (AMD EPYC), summing to 4.4 min.", "r²SCAN single point, 4 runs: from 19 s (5 atoms, 14×14×14 k-mesh) to 65 s (5 atoms, 2,548 k-points) on 4 vCPUs (AMD EPYC), summing to 2.7 min.", "Together these used 3.4 vCPU-hours.", "These runs were for 5 cuts of its faces together."]}}